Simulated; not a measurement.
{"formula": "Sc2S3", "space_group": "Fddd", "property": "infrared spectrum", "method": {"name": "r²SCAN, from the harmonic vibrations at Γ and the Born charges", "program": "dft", "known_error": "In our tests of r²SCAN on 200 measured infrared and Raman lines of 41 crystals, half of the frequencies were within 1.6% and nine in ten within 7%, soft ones worst, but no intensity was compared with a measurement."}, "notes": ["By symmetry, the optical modes are 6Ag + 7B1g + 9B2g + 8B3g, seen in Raman spectra alone; 6B1u + 8B2u + 7B3u, seen in infrared spectra alone; and 6Au, seen in neither.", "The lines are at their harmonic, transverse frequencies. Stability away from Γ wasn't calculated. Only some are described one by one, mostly the strongest. Intensities are areas, averaged over directions and for a mole of the formula as it's written. A relative one has the largest as 100, and is null where symmetry forbids the line. Brackets give the direction of the field that is absorbed. Only the main shares of the kinetic energy are given. A line with no motion named may still stretch bonds.", "The remaining notes are on the crystal's structure and ground state.", "The gap in r²SCAN is typically 20 to 30% too narrow, by our tests."], "structure": {"origin_choice": 2, "cell": {"a": 7.413, "b": 10.42, "c": 22.12}, "sites": [["Sc", "16g", 0.125, 0.125, 0.0414], ["Sc", "16g", 0.125, 0.125, 0.3774], ["S", "16e", 0.3653, 0.125, 0.125], ["S", "32h", 0.1166, 0.3702, 0.2056]], "relaxed_in": "r²SCAN", "starting_structure": "a calculated one from the Materials Project"}, "values": {"infrared_active_lines": 21, "strongest_line_cm-1": 243, "its_intensity_km_per_mol": 855, "total_intensity_km_per_mol": 4181, "highest_polar_longitudinal_frequency_cm-1": 400, "lines": [{"frequency_cm-1": 80, "symmetry": "B2g", "relative_intensity": null, "raman_active": true, "kinetic_energy": "Sc 63%, S 37%"}, {"frequency_cm-1": 187, "symmetry": "B2u (∥ b)", "relative_intensity": 29, "raman_active": false, "kinetic_energy": "S 54%, Sc 46%"}, {"frequency_cm-1": 202, "symmetry": "B3u (∥ a)", "relative_intensity": 48, "raman_active": false, "kinetic_energy": "Sc 65%, S 35%"}, {"frequency_cm-1": 204, "symmetry": "B1u (∥ c)", "relative_intensity": 38, "raman_active": false, "kinetic_energy": "S 51%, Sc 49%"}, {"frequency_cm-1": 229, "symmetry": "B3u (∥ a)", "relative_intensity": 53, "raman_active": false, "kinetic_energy": "S 67%, Sc 33%", "motion": "stretches Sc–S"}, {"frequency_cm-1": 235, "symmetry": "B2u (∥ b)", "relative_intensity": 32, "raman_active": false, "kinetic_energy": "S 72%, Sc 28%", "motion": "stretches Sc–S"}, {"frequency_cm-1": 241, "symmetry": "B2u (∥ b)", "relative_intensity": 58, "raman_active": false, "kinetic_energy": "S 70%, Sc 30%", "motion": "stretches Sc–S"}, {"frequency_cm-1": 243, "symmetry": "B1u (∥ c)", "relative_intensity": 100, "raman_active": false, "kinetic_energy": "S 70%, Sc 30%", "motion": "stretches Sc–S"}, {"frequency_cm-1": 250, "symmetry": "B3u (∥ a)", "relative_intensity": 30, "raman_active": false, "kinetic_energy": "S 96%", "motion": "stretches Sc–S"}, {"frequency_cm-1": 376, "symmetry": "B1g", "relative_intensity": null, "raman_active": true, "kinetic_energy": "S 51%, Sc 49%", "motion": "stretches Sc–S"}], "all_absorbing_lines_cm-1": [125, 126, 148, 149, 187, 202, 204, 229, 231, 235, 241, 243, 250, 266, 272, 283, 287, 312, 323, 331, 342], "their_relative_intensities": [0, 1, 0, 12, 29, 48, 38, 53, 1, 32, 58, 100, 30, 5, 4, 11, 15, 14, 18, 9, 11]}, "ground_state": {"method": "r²SCAN", "program": "dft", "energy_above_hull_meV_per_atom": 0, "magnetic_order": "none"}, "notes_on_the_results": {"notes": ["The Born charges, as means over directions and each element's atoms, are 3.90 for Sc and −2.60 for S."]}, "run_times": {"this_property": ["r²SCAN DFPT Γ-point phonons, permittivity and Born charges with their ground state (20 atoms, 48 k-points, 256-point k-mesh for the field's response in a reduced basis): 11 min on 16 vCPUs (AMD EPYC)."]}}